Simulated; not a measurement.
{"formula": "AgIO3", "space_group": "Pbca", "property": "the band gap in LAK, TASK, mTASK or HLE17, semilocal stand-ins for a hybrid", "method": {"name": "a meta-GGA made for gaps, starting from the crystal as relaxed in r²SCAN+rVV10", "program": "VASP 6.6.1", "settings": {"functional": "mTASK"}, "run_in": "mTASK", "in_general": "Each meta-GGA is self-consistent on the ground state's structure and magnetic order, without spin–orbit coupling. Against measured gaps, our mean signed errors for s–p semiconductors and for insulators over 4.5 eV were: TASK +0.1 and −0.5 eV, mTASK +0.4 and +0.5, LAK −0.2 and −2.4, HLE17 −0.3 and −1.7, and r²SCAN −0.6 and −2.5. All were low for oxides with empty d shells, and TASK averaged −0.7 in oxides and fluorides. VASP gives the levels, and our own scripts find the band edges. Any check in GPAW calls Libxc through a wrapper of our own for LAK and HLE17, and makes some of its PAW files afresh."}, "values": {"band_gap_in_mTASK_in_eV": 3.58, "excess_of_the_least_direct_gap_over_the_band_gap_in_mTASK_in_eV": 0.03}, "structure": {"cell": {"a": 5.367, "b": 7.411, "c": 15.127}, "sites": [["Ag", "8c", 0.2399, 0.1543, 0.2109], ["I", "8c", 0.2243, 0.5969, 0.9189], ["O", "8c", 0.0133, 0.7099, 0.4137], ["O", "8c", 0.0164, 0.5778, 0.0878], ["O", "8c", 0.1719, 0.0968, 0.8037]], "relaxed_in": "r²SCAN+rVV10", "starting_structure": "a calculated one from the Materials Project"}, "notes_on_the_results": {"notes": ["Band gap in mTASK, by VASP, on the structure that r²SCAN+rVV10 gave: 3.58 eV, indirect, from a point near k = (0, 0.27, 0) to Γ. At their nearest, the two edges' k-points lie 0.23 Å⁻¹ apart. The least direct gap is 3.61 eV, at Γ. Here k is in the reciprocal axes of the conventional cell.", "Band gap in r²SCAN+rVV10 itself, by our DFT code in the ground state: 2.68 eV, indirect, from a point near k = (0, 0.27, 0) to Γ."]}, "run_times": {"this_calculation": ["VASP, mTASK ground state and band-edge search (40 atoms, 18 k-points): 45 min on 16 vCPUs (AMD EPYC)."]}}